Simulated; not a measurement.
{"formula": "Mg2GaTaN4", "space_group": "Pmn2_1", "property": "spontaneous polarisation and its reversal", "method": {"name": "r²SCAN, by the Berry phase along a path from a relaxed non-polar structure, at 0 K", "program": "The DFT code, with our own scripts for that structure, the path, the branch and the barrier", "known_error": "In our tests on 22 ferroelectric phases, the polarisation at 0 K was typically 28% from the one measured at finite temperature and usually too high, by half or more in all five with barriers under 5 meV per atom. At worst it was 6.6 times the measured one in SrBi₂Ta₂O₉ and 3.5 times in Sn₂P₂S₆, or 1.9 and 2.3 times other published values, which we took up only after seeing those misses. No measurement tests the barrier or the field."}, "notes": ["The polarisation is the change from the reference, a non-polar structure halfway to the reversed crystal, on the one branch that the Berry phase follows over 7 points of a path from there to the crystal, which are interpolated and not relaxed. It is the charge that this route carries, and one that moves other atoms, or turns whole molecules, can give another size or the opposite sign.", "The reference was relaxed with its symmetry held, and is given with its own axes, origin and order of sites.", "The shifts of the crystal's sites run from the reference to the crystal, and are measured from the mean of the N atoms.", "The reference is the top of the path. Another route could be easier.", "Of five far references that were found, DFT was given only the two that a learned potential, PET-OMat, chose after relaxing each itself. No value here is the potential's.", "References were sought only in the crystal's primitive cell. An antipolar order that needs a larger cell wasn't tried, and could lie far lower, even below the crystal.", "The values leave out spin–orbit coupling.", "The remaining notes are on the crystal's structure and ground state.", "The gap in r²SCAN is typically 20 to 30% too narrow, by our tests."], "caution": "Some of these results are doubtful; see the notes after them.", "values": {"spontaneous_polarisation_μC_per_cm2": 115, "switching_barrier_upper_bound_meV_per_atom": 53.4, "polar_well_depth_upper_bound_meV_per_atom": 53.4, "ideal_switching_field_upper_bound_MV_per_cm": 18.2, "its_components_along_the_axes_μC_per_cm2": {"c": -115}, "quanta_between_branches_μC_per_cm2": {"c": 41.4}, "shifts_along_the_polarisation_Å": {"Mg": 0.57, "Ga": 0.61, "Ta": 0.6, "N1": -0.06, "N2": -0.08, "N3": 0.07}, "reference_band_gap_eV": 2.13, "reference_energy_above_the_crystal_meV_per_atom": 53.4, "reference_structure": {"space_group": "Pmmn", "origin_choice": 2, "cell": {"a": 4.372, "b": 6.943, "c": 6.189}, "sites": [["Mg", "4e", 0.25, 0.5024, 0.1622], ["Ga", "2a", 0.25, 0.25, 0.6699], ["Ta", "2b", 0.25, 0.75, 0.6576], ["N", "2a", 0.25, 0.25, 0.3499], ["N", "2b", 0.25, 0.75, 0.345], ["N", "4e", 0.25, 0.5027, 0.8193]]}}, "structure": {"cell": {"a": 6.621, "b": 5.839, "c": 5.23}, "sites": [["Mg", "4b", 0.2497, 0.1668, 0], ["Ga", "2a", 0, 0.3329, 0.4935], ["Ta", "2a", 0, 0.6603, 0.9943], ["N", "2a", 0, 0.3493, 0.1199], ["N", "2a", 0, 0.6479, 0.6251], ["N", "4b", 0.2484, 0.8201, 0.096]], "relaxed_in": "r²SCAN", "starting_structure": "a calculated one from the Alexandria database"}, "ground_state": {"method": "r²SCAN", "program": "dft", "energy_above_hull_meV_per_atom": 62, "magnetic_order": "none"}, "notes_on_the_results": {"notes": ["The ideal field comes from the path's steepest slope of the energy against the polarisation, with the whole crystal turning over at once. That is 3.1 times the path's mean slope, against 1.5 in a simple double well. Much of it may therefore arise because the points between the ends aren't relaxed. Real crystals switch at far lower fields, by moving the walls between domains, if they don't break down first.", "The path has a gap at every point that was calculated.", "The search went on to far references, which take a large shear, or a shift of over 1.2 Å for some atom or 0.56 Å as a root mean square. Their paths' values are printed only for comparison, since a real crystal may well not switch by so long a route.", "A far one, in space group Pmna, lies 558 meV per atom above the crystal. Its unrelaxed path's barrier is 558 meV per atom, and it carries 50.3 μC/cm².", "A far one, in space group P-1, lies 98.6 meV per atom above the crystal. Its unrelaxed path's barrier is 671 meV per atom, and it carries 133 μC/cm²."]}, "run_times": {"this_property": ["r²SCAN relaxation, 4 runs (16 atoms): from 8 s (48 k-points, 2 steps) to 22 s (48 k-points, 9 steps) on 4 vCPUs (AMD EPYC), summing to 60 s.", "r²SCAN relaxation, 2 runs (16 atoms): 9 s (72 k-points, 3 steps) and 16 s (48 k-points, 13 steps) on 16 vCPUs (AMD EPYC).", "r²SCAN single point, 2 runs (16 atoms): 18 s (200 k-points) and 19 s (192 k-points) on 4 vCPUs (AMD EPYC).", "r²SCAN single point (16 atoms, 245 k-points): 12 s on 16 vCPUs (AMD EPYC).", "r²SCAN single point with band energies, 3 runs (16 atoms): from 7 s (54 k-points, bands at 93 k-points) to 13 s (72 k-points, bands at 203 k-points) on 16 vCPUs (AMD EPYC), summing to 29 s.", "r²SCAN single point with band energies, 3 runs (16 atoms): from 10 s (48 k-points, bands at 11 k-points) to 14 s (72 k-points, bands at 30 k-points) on 4 vCPUs (AMD EPYC), summing to 35 s.", "r²SCAN single point with Berry-phase polarisation, 19 runs (16 atoms): from 24 s to 32 s (both of those: 240 k-points) on 4 vCPUs (AMD EPYC), summing to 9.3 min.", "r²SCAN single point with Berry-phase polarisation, 10 runs (16 atoms, 294 k-points): 16 to 25 s each on 16 vCPUs (AMD EPYC), summing to 3.5 min.", "The learned potential PET-OMat, screening of polarisation-switching paths (16 atoms, 5 paths): 29 s on 4 vCPUs (AMD EPYC).", "Together these used 2.0 vCPU-hours."]}}